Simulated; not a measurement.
{"formula": "Li6CuB4O10", "space_group": "P-1", "property": "band gap and magnetic moments under pressure", "method": {"name": "r²SCAN, from cells of slightly less and more volume with the shape and atoms relaxed, at 0 K", "program": "dft", "known_error": "In our tests of r²SCAN on nine mostly stiff crystals without moments, the gap's dE/d ln V was on average 1.0 eV from the measured one and its dE/dP 7 meV per GPa, though a soft crystal's error per GPa can be many times that, and those tests say nothing of a magnet's slopes."}, "notes": ["The remaining notes are on the crystal's structure and ground state.", "r²SCAN can choose the wrong magnetic order, or give one to a crystal that really has none."], "caution": "Some of these results are doubtful; see the notes after them.", "structure": {"cell": {"a": 3.285, "b": 6.686, "c": 9.246, "alpha": 78.58, "beta": 90.11, "gamma": 86.31}, "sites": [["Li", "2i", 0.0285, 0.4798, 0.3555], ["Li", "2i", 0.4316, 0.7903, 0.531], ["Li", "2i", 0.4805, 0.6531, 0.1245], ["Cu", "1a", 0, 0, 0], ["B", "2i", 0.1275, 0.1483, 0.6852], ["B", "2i", 0.3769, 0.7771, 0.7886], ["O", "2i", 0.031, 0.2014, 0.816], ["O", "2i", 0.0561, 0.2806, 0.5546], ["O", "2i", 0.328, 0.959, 0.6761], ["O", "2i", 0.3225, 0.7851, 0.9311], ["O", "2i", 0.4707, 0.6066, 0.7326]], "relaxed_in": "r²SCAN", "starting_structure": "a calculated one from the Materials Project"}, "values": {"gap_slope_with_pressure_meV_per_GPa": 6.5, "gap_slope_with_log_volume_eV": -0.35, "least_direct_gap_slope_with_log_volume_eV": 1.16, "log_moment_slope_with_log_volume": 0.06, "hydrostatic_bulk_modulus_GPa": 53.6}, "ground_state": {"method": "r²SCAN", "program": "dft", "energy_above_hull_meV_per_atom": 11, "band_gap_eV": 1.94, "magnetic_order": "ferromagnetic", "kind_of_order_is_decided_in_this_method": false}, "notes_on_the_results": {"notes": ["With 2% less and more volume (steps of 0.02 in ln V), and the shape and atoms relaxed, in the same magnetic order, the pressure changes by +1.11 and −1.03 GPa, which is a bulk modulus of 53.6 GPa. Each 1% of volume changes a by 0.60%, b by 0.32% and c by 0.13%, and the angles too.", "The r²SCAN gap changes by +6 meV when squeezed and by −8 meV when stretched, so dE/d ln V is −0.35 eV and dE/dP is 6.5 meV per GPa.", "The least direct gap changes by −21 meV when squeezed and by +26 meV when stretched, so its dE/d ln V is 1.16 eV and its dE/dP is −21.7 meV per GPa.", "The integral of the spin density's size, which is 0.05 μB per atom, changes by −0.11% when squeezed and by +0.14% when stretched, so d ln m/d ln V is 0.06. The net moment doesn't change.", "A slope of under 1 eV in the volume is within the method's error, so even its sign is unsure.", "The remaining notes are on the crystal's structure and ground state.", "The magnetic order is undecided, since the lowest states are too close to rank with confidence.", "Without a U, the gap in r²SCAN of a compound with moments on an open d shell can be several times too narrow."]}, "run_times": {"this_property": ["r²SCAN relaxation in a fixed cell, 11 runs (21 atoms, 200 k-points, spin-polarised): from 32 s (4 steps) to 69 s (6 steps) on 16 vCPUs (AMD EPYC), summing to 8.6 min.", "r²SCAN single point with band energies, 3 runs (21 atoms, 200 k-points, bands at 102 k-points, spin-polarised): 26 to 35 s each on 16 vCPUs (AMD EPYC), summing to 92 s.", "Together these used 2.7 vCPU-hours."]}}